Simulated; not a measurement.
{"formula": "Ba2SrTe3", "space_group": "P-3m1", "property": "Seebeck coefficient against doping and temperature", "of": {"carriers": "electrons"}, "method": {"name": "Boltzmann equation at a constant relaxation time, on r²SCAN's bands with spin–orbit coupling and without rVV10", "program": "The DFT code and BoltzTraP2 26.3.1", "known_error": "In our only tests with gaps over 1 eV in r²SCAN, on three oxides and TiCoSb, whose gaps reach 2.2 eV, it fell short of all 14 measured coefficients, typically by a third. Our checks add no k-points between the lines that a note describes, so a value can occasionally be off by several times what they show, above all where many bands cross near an edge, as in a supercell."}, "notes": ["Each mass is that of one parabolic band with as many electrons and the same conductivity or Seebeck coefficient.", "The values without an axis are for grains of all orientations side by side.", "While one sign of carrier conducts, the coefficient depends on how the relaxation time changes with energy, and not on its length. The second set of values has scattering in proportion to the density of states, which in doped crystals missed measurements by more, nearly always falling short, and sometimes had the wrong sign.", "The highest power factor is sought among the dopings of 10¹⁷ to 10²¹ per cm³ that give the coefficient the carriers' own sign, and leave the Fermi level within 0.5 eV of the gap.", "Doping only moves the Fermi level in the static crystal's bands, which is crude at 10²¹ per cm³. Phonon drag and polarons are left out, and whether the crystal can be so doped or so heated isn't calculated.", "The remaining notes are on the crystal's structure and ground state.", "The gap in r²SCAN+rVV10 is typically 20 to 30% too narrow, by our tests.", "With spin–orbit coupling a gap in r²SCAN+rVV10 is usually too narrow, so it needn't be nearer the real one than the gap without."], "values": {"net_doping_per_cm3": [1e+18, 1e+19, 1e+20, 1e+21], "seebeck_coefficient_microvolt_per_K": {"300 K": [-488, -292, -119, -29], "600 K": [-578, -380, -192, -56], "900 K": [-630, -432, -240, -81]}, "seebeck_coefficient_with_scattering_by_density_of_states_microvolt_per_K": {"300 K": [-442, -249, -86, -14], "600 K": [-531, -334, -150, -31], "900 K": [-582, -384, -194, -49]}, "seebeck_coefficient_by_axis_microvolt_per_K": {"a": {"300 K": [-488, -292, -119, -30], "600 K": [-578, -381, -192, -59], "900 K": [-632, -434, -241, -86]}, "c": {"300 K": [-487, -292, -119, -28], "600 K": [-577, -380, -191, -50], "900 K": [-627, -429, -236, -69]}}, "conductivity_over_relaxation_time_1e18_per_ohm_m_s": {"300 K": [0.074, 0.74, 7.2, 63], "600 K": [0.071, 0.71, 7.0, 62], "900 K": [0.069, 0.69, 6.8, 61]}, "conductivity_over_relaxation_time_by_axis_1e18_per_ohm_m_s": {"a": {"300 K": [0.074, 0.74, 7.2, 64], "600 K": [0.072, 0.72, 7.1, 64], "900 K": [0.07, 0.7, 6.9, 63]}, "c": {"300 K": [0.073, 0.73, 7.2, 62], "600 K": [0.071, 0.71, 6.9, 60], "900 K": [0.068, 0.68, 6.7, 56]}}, "undoped_seebeck_coefficient_microvolt_per_K": {"900 K": -318}, "undoped_seebeck_coefficient_with_scattering_by_density_of_states_microvolt_per_K": {"900 K": -327}, "undoped_seebeck_coefficient_by_axis_microvolt_per_K": {"a": {"900 K": -320}, "c": {"900 K": -314}}, "undoped_conductivity_over_relaxation_time_1e18_per_ohm_m_s": {"900 K": 0.00022}, "undoped_conductivity_over_relaxation_time_by_axis_1e18_per_ohm_m_s": {"a": {"900 K": 0.00022}, "c": {"900 K": 0.00022}}, "undoped_carriers_of_each_sign_per_cm3": {"900 K": 2000000000000000.0}, "fermi_level_above_the_conduction_band_bottom_eV": {"300 K": [-0.08, -0.02, 0.07, 0.35], "600 K": [-0.22, -0.1, 0.04, 0.35], "900 K": [-0.38, -0.2, 0.0, 0.34]}, "conductivity_mass_in_electron_masses": {"300 K": [0.38, 0.38, 0.39, 0.44], "600 K": [0.39, 0.4, 0.4, 0.45], "900 K": [0.41, 0.41, 0.41, 0.46]}, "seebeck_mass_in_electron_masses": {"300 K": [0.95, 0.96, 0.96, 0.97], "600 K": [0.96, 0.96, 0.96, 0.95], "900 K": [0.96, 0.96, 0.96, 0.94]}, "highest_power_factor_over_relaxation_time_1e10_W_per_m_K2_s": {"300 K": 10, "600 K": 28, "900 K": 49}, "doping_at_that_power_factor_per_cm3": {"300 K": 8e+19, "600 K": 2e+20, "900 K": 4e+20}, "seebeck_coefficient_at_that_power_factor_microvolt_per_K": {"300 K": -131, "600 K": -137, "900 K": -144}, "gap_of_these_bands_eV": 1.71}, "structure": {"cell": {"a": 4.876, "c": 11.961}, "sites": [["Ba", "2d", "1/3", "2/3", 0.3277], ["Sr", "1a", 0, 0, 0], ["Te", "1b", 0, 0, 0.5], ["Te", "2d", "1/3", "2/3", 0.8446]], "relaxed_in": "r²SCAN+rVV10", "starting_structure": "a calculated one from the Open Quantum Materials Database"}, "ground_state": {"method": "r²SCAN+rVV10", "program": "dft", "energy_above_hull_meV_per_atom": 6, "magnetic_order": "none"}, "notes_on_the_results": {"notes": ["The bands have a gap of 1.71 eV, against a gap of 1.97 eV without spin–orbit coupling.", "Within 0.3 eV of their bottom, the conduction bands have minima at M (3 valleys). Valleys with a barrier of under 15 meV between them count as one. Where two bands cross, the interpolation can make the crossing look like a valley.", "The sums count the calculated bands' states within 1.2 eV of the band edges, with BoltzTraP2's limit on the Fermi function's argument (fd._FD_XMAX) set to 60. For the second set, our script finds the mean squared velocity at each energy in bins of 0.005 meV, on up to eight randomly shifted k-meshes.", "BoltzTraP2 interpolated the bands from 500 k-points that symmetry leaves distinct, and misses further points near the edges by about 1 meV. The crystal's lattice planes lie up to 12.0 Å apart, so each k-point near a band edge was put on a line of 12 across the zone, at right angles to those planes. As a check, the sums were repeated with lines of half as many, and with a Fourier series that is smoother from one line to the next, each time with other random shifts. That changes the given tables of Seebeck coefficients and conductivities by 4% or less, with a coefficient's size taken as at least 86 μV/K and at most 500.", "The undoped values hang on the gap, and the coefficient above all on the assumption that electrons and holes have the same relaxation time. At 900 K they hold only for a perfect crystal, since a real one's defects can outnumber so few carriers. At 300 and 600 K so few carriers cross the gap that they aren't given."]}, "run_times": {"this_property": ["r²SCAN single point, 2 runs (6 atoms): 5 s (50 k-points) and 9 s (243 k-points) on 4 vCPUs (AMD EPYC).", "r²SCAN single point with band energies, 2 runs (6 atoms, 50 k-points): 8 s (bands at 20 k-points) and 11 s (bands at 52 k-points) on 4 vCPUs (AMD EPYC).", "r²SCAN+SOC single point with band energies, 3 runs (6 atoms, 50 k-points): from 8 s (bands at 31 k-points) to 21 s (bands at 113 k-points) on 16 vCPUs (AMD EPYC), summing to 47 s.", "r²SCAN+SOC single point with band energies, 2 runs (6 atoms, 50 k-points, bands at 150 k-points): 1.7 to 3.2 min each on 4 vCPUs (Intel Xeon).", "BoltzTraP2, band interpolation and Boltzmann transport, 3 runs (6 atoms, 8 bands): from 13 s (401 irreducible k-points) to 14 s (500 irreducible k-points) on 4 vCPUs (AMD EPYC), summing to 40 s.", "BoltzTraP2, band interpolation and search for valleys (6 atoms, 8 bands, 206 irreducible k-points): 3 s on 4 vCPUs (AMD EPYC).", "Together these used 37 vCPU-minutes."]}}